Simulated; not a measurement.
{"material": "amorphous SiO₂/largely crystalline HfO₂ with an oxide layer of 50% Nb and 50% Tm, at 10.9×10¹⁴ cations/cm²", "family": "thinner and thicker dipole layers between amorphous silica and largely crystalline hafnia", "design": {"dopant": "Nb", "codopant": "Tm", "share": 50, "cations": 12}, "added_cations_1e14_per_cm2": {"Nb": 5.44, "Tm": 5.44}, "method": "Learned potentials made this structure. NEP89 quenched the two films, and PET-MAD relaxed them, and then, with every mass set to 25 u, melted the middle of the stack at 5000 K, held it at 3200 K for 4.5 ps, cooled it to 1400 K in 9 ps and then to 100 K, and relaxed it. r²SCAN in our DFT code at 500 eV (PAW, Γ point, dipole correction) then relaxed it for up to 12 steps, towards 0.12 eV/Å. Atoms tagged 0 stayed where the potentials put them, and those tagged 2 moved as one body. The undoped stacks' and crystalline oxides' values were calculated beforehand in our DFT code, with the same PAW files. A threshold shift is the vacuum step of a blank, which is the same stack with a layer of HfO₂, less this stack's. The learned potential is poor for open 4f shells, so it melted Lu in place of Tm, and only the DFT relaxation tells the two apart. There Tm is trivalent, with its 4f electrons held in the core, so their levels are left out of the gap. The blank's layer has as many cations as this one. What HSE06 adds to the blank is taken from a blank with eight. No cell was tested for whether bonds still join the silica to the hafnia.", "check_against_measurements": "At this dose the method failed its check. With La, Al and Y, mean shifts from the blank were 0.37 V off, where predicting no shift gives 0.29, though the three came out in the measured order. From the stack with no layer, which wasn't the check's zero, they were 0.20 V off. The measured values were interpolated or scaled from other doses, and the other elements and quantities are unchecked at this one. No measured shift was compared for Nb. No measured shift was compared for Tm.", "limits": "There is no silicon channel, gate metal or fixed charge, and the layer was put at the interface by hand. The potentials have no explicit long-range electrostatics. PET-MAD's energies favour large dipoles more than r²SCAN's do, so it probably exaggerates differences between layers. The slab's free faces can set its gap. The melt's height is fixed by an assumed volume for each oxide, which the added thickness mostly repeats.", "note": "This is one small glass. Its step scatters from glass to glass by 0.6 to 1.2 V, depending on the layer, so only the mean of many is a prediction. A state's shares are as our DFT code divides it among the atoms, and another division would give other shares.", "caution": "Some of these results are doubtful; see the notes after them.", "zero_of_the_shifts": "The blank only adds HfO₂ to HfO₂, which should shift nothing, yet its vacuum step lies 0.41 ± 0.05 V from that of the stack with no layer, for an unknown cause. So the zero of these shifts is unsure by about that much, and those from the blank were mostly more negative than the measured ones. This layer's mean shift is negative from the blank and positive from the stack with no layer, so the calculation doesn't show which way it moves a threshold.", "threshold_shift_of_all_cells_V": {"mean": -0.107, "standard_error": 0.078, "cells": 128, "mean_from_the_stack_with_no_layer": 0.303}, "r2SCAN": {"vacuum_step_hafnia_less_silica_eV": -0.153, "slab_gap_eV": 3.296, "highest_filled_state_shares": {"O": 0.94, "Si": 0.0, "Hf": 0.06, "Nb": 0.0, "Tm": 0.0}, "lowest_empty_state_shares": {"O": 0.34, "Si": 0.02, "Hf": 0.0, "Nb": 0.61, "Tm": 0.02}, "threshold_shift_V": -0.914, "largest_force_left_eV_per_angstrom": 0.232, "dopants": {"Nb": {"effective_coordination_number": 4.73, "oxygen_bond_angstrom": 1.919, "share_of_its_oxygens_on_Si": 0.15, "share_of_its_oxygens_on_Hf": 0.27}, "Tm": {"effective_coordination_number": 5.22, "oxygen_bond_angstrom": 2.201, "share_of_its_oxygens_on_Si": 0.31, "share_of_its_oxygens_on_Hf": 0.27}}, "Si_O_Si_bridges": 43, "oxygens_on_one_Si": 10, "O_O_bonds": 0}, "structure_from_the_learned_potentials": {"cell_angstrom": [10.5, 10.5, 31.0], "elements": "O O Si O Si O Si O O O O Si O Si O O Si O O O O O O Si O O O O Si O O O Si Si Si O O Si O O Si O Si O O Si Si O O Si O Si Si O Si Si O O O O O O O O O O O Si O O Si Si Hf O O Hf O Hf Hf O O O O O O Hf O Hf O O O O O Hf Hf O Hf Hf O O Hf Hf O O Hf Hf Hf O O Hf O Hf O O O O O O Hf Hf O O O Hf O Hf O O O O O O O O O O O O Hf O O O Hf Hf Nb O Tm O O Nb Tm O O O Nb Nb O O Nb O O Nb Tm O O O O O O Tm O O O O O O O O Tm Tm", "tags": "111000110001001010101111110011110111101001001100010100001011100110110101222222112212222211212222122111211211212111222212121211211121111121121121111111111111111111111111111111111111", "positions_angstrom": [[6.599, 2.407, 10.425], [3.138, 5.854, 9.935], [0.485, 6.258, 10.961], [10.055, 2.446, 9.067], [4.059, 4.326, 6.117], [10.076, 6.903, 7.908], [3.278, 6.538, 11.409], [7.166, 8.576, 15.198], [9.13, 8.247, 6.03], [6.52, 6.773, 7.872], [8.006, 0.011, 5.962], [4.658, 9.09, 10.618], [5.602, 4.932, 6.051], [1.937, 6.441, 5.809], [0.975, 7.403, 9.883], [5.473, 0.71, 6.699], [5.808, 5.756, 13.086], [7.048, 4.171, 8.104], [6.968, 6.655, 12.332], [9.766, 10.467, 7.815], [8.893, 0.698, 10.416], [5.539, 7.968, 9.908], [3.756, 9.772, 9.47], [3.162, 0.772, 9.512], [4.938, 4.142, 9.711], [10.046, 0.198, 12.694], [3.003, 5.303, 5.271], [2.064, 6.485, 7.434], [1.143, 0.739, 16.501], [3.361, 3.827, 19.805], [2.175, 3.38, 9.624], [4.394, 5.773, 12.267], [3.913, 1.186, 6.543], [7.985, 6.382, 11.091], [6.541, 3.882, 9.666], [5.607, 10.289, 11.237], [1.746, 6.326, 12.035], [9.46, 9.825, 6.325], [7.48, 4.942, 10.496], [7.665, 1.368, 8.156], [1.809, 9.397, 6.066], [7.997, 7.544, 9.928], [6.841, 5.403, 7.048], [6.835, 9.361, 8.075], [0.76, 0.55, 18.073], [0.578, 3.23, 10.074], [6.793, 7.977, 8.93], [0.389, 10.054, 5.541], [3.007, 0.001, 5.834], [5.5, 1.464, 11.256], [3.948, 2.685, 5.825], [3.427, 4.427, 9.207], [1.074, 7.456, 8.27], [0.328, 6.162, 5.504], [9.141, 1.09, 8.831], [9.542, 6.713, 6.382], [5.353, 1.882, 12.785], [3.537, 4.511, 7.597], [4.099, 1.682, 10.461], [6.315, 2.451, 15.244], [9.529, 6.511, 11.646], [3.166, 1.264, 7.989], [1.465, 8.93, 7.629], [0.134, 2.412, 11.482], [3.676, 8.116, 11.484], [2.218, 7.992, 5.304], [8.316, 2.062, 12.909], [5.46, 2.996, 14.0], [8.254, 5.712, 6.268], [1.752, 0.673, 10.309], [6.946, 0.243, 7.205], [9.267, 1.435, 11.842], [9.859, 8.87, 25.292], [2.855, 2.373, 23.723], [8.104, 4.777, 25.719], [8.108, 0.963, 24.203], [9.853, 2.375, 23.72], [4.606, 0.963, 24.207], [6.402, 2.363, 18.227], [1.629, 3.355, 17.728], [2.856, 7.62, 23.707], [1.107, 10.015, 25.724], [4.506, 8.982, 21.817], [8.11, 10.019, 25.724], [9.857, 5.093, 23.904], [6.358, 8.872, 25.296], [6.356, 10.347, 23.914], [1.109, 6.208, 24.187], [6.501, 1.48, 20.143], [8.105, 1.203, 22.046], [4.604, 10.018, 25.729], [9.879, 9.262, 19.845], [9.862, 7.621, 23.704], [2.858, 3.626, 25.305], [6.356, 3.629, 25.3], [8.105, 2.333, 25.676], [2.769, 2.787, 21.616], [9.855, 3.627, 25.302], [9.858, 10.347, 23.908], [9.52, 3.89, 19.841], [4.613, 0.092, 20.37], [8.122, 5.232, 20.418], [4.608, 2.331, 25.68], [4.673, 3.843, 21.905], [6.328, 7.945, 21.603], [1.107, 0.962, 24.202], [9.896, 2.727, 21.595], [1.132, 6.606, 22.052], [1.107, 7.572, 25.662], [9.958, 7.806, 21.584], [1.107, 4.771, 25.72], [4.719, 5.254, 20.412], [1.026, 9.958, 15.484], [4.566, 6.46, 22.068], [6.357, 5.094, 23.899], [8.11, 7.578, 25.658], [6.352, 2.374, 23.72], [2.859, 5.091, 23.906], [2.828, 7.801, 21.55], [8.108, 6.212, 24.185], [4.654, 1.058, 18.502], [4.608, 4.775, 25.72], [8.196, 6.455, 22.065], [2.857, 8.869, 25.294], [1.08, 1.2, 21.992], [8.084, 10.461, 20.342], [1.103, 2.328, 25.677], [4.586, 1.279, 21.998], [0.054, 7.489, 14.489], [6.421, 3.964, 19.786], [6.359, 7.624, 23.706], [4.721, 3.404, 17.582], [1.094, 3.746, 21.708], [3.434, 6.753, 19.787], [2.622, 1.492, 19.993], [1.157, 9.05, 21.608], [4.61, 7.578, 25.658], [6.39, 6.475, 20.174], [6.384, 2.714, 21.703], [2.857, 10.346, 23.911], [6.26, 9.453, 20.174], [8.158, 8.963, 21.741], [4.607, 6.21, 24.185], [1.06, 0.042, 20.212], [7.477, 9.447, 17.039], [8.124, 2.915, 17.374], [8.381, 2.414, 15.108], [8.278, 0.303, 15.686], [1.394, 5.04, 15.212], [5.238, 8.119, 15.326], [10.088, 2.609, 18.194], [5.538, 6.429, 14.528], [3.452, 7.552, 16.12], [9.57, 6.661, 19.89], [9.904, 7.745, 18.234], [10.268, 5.793, 15.362], [4.028, 3.522, 14.444], [1.216, 8.037, 18.123], [1.43, 0.553, 12.232], [6.284, 4.243, 13.271], [2.947, 9.456, 19.809], [3.229, 2.545, 18.278], [2.203, 3.059, 15.125], [9.117, 4.543, 14.774], [5.51, 8.878, 17.162], [2.672, 1.358, 16.484], [9.819, 1.333, 20.051], [9.851, 6.09, 17.201], [4.264, 9.102, 14.205], [9.422, 9.423, 14.627], [2.059, 1.734, 13.412], [9.415, 8.781, 16.671], [1.893, 9.425, 12.78], [7.517, 0.446, 18.217], [8.077, 3.827, 21.914], [0.233, 4.798, 10.282], [7.917, 8.257, 18.422], [0.148, 1.938, 15.933], [2.149, 8.374, 14.608], [3.343, 8.099, 18.168]]}, "structure_after_r2SCAN": {"cell_angstrom": [10.5, 10.5, 31.0], "elements": "O O Si O Si O Si O O O O Si O Si O O Si O O O O O O Si O O O O Si O O O Si Si Si O O Si O O Si O Si O O Si Si O O Si O Si Si O Si Si O O O O O O O O O O O Si O O Si Si Hf O O Hf O Hf Hf O O O O O O Hf O Hf O O O O O Hf Hf O Hf Hf O O Hf Hf O O Hf Hf Hf O O Hf O Hf O O O O O O Hf Hf O O O Hf O Hf O O O O O O O O O O O O Hf O O O Hf Hf Nb O Tm O O Nb Tm O O O Nb Nb O O Nb O O Nb Tm O O O O O O Tm O O O O O O O O Tm Tm", "tags": "111000110001001010101111110011110111101001001100010100001011100110110101222222112212222211212222122111211211212111222212121211211121111121121121111111111111111111111111111111111111", "positions_angstrom": [[6.562, 2.372, 10.408], [3.28, 5.918, 9.894], [0.519, 6.24, 10.878], [10.055, 2.446, 9.067], [4.059, 4.326, 6.117], [10.076, 6.903, 7.908], [3.349, 6.449, 11.425], [7.73, 8.733, 14.865], [9.13, 8.247, 6.03], [6.52, 6.773, 7.872], [8.006, 0.011, 5.962], [4.639, 9.098, 10.713], [5.602, 4.932, 6.051], [1.937, 6.441, 5.809], [1.014, 7.447, 9.88], [5.473, 0.71, 6.699], [5.937, 5.746, 13.085], [7.048, 4.171, 8.104], [6.996, 6.663, 12.221], [9.766, 10.467, 7.815], [8.995, 0.675, 10.41], [5.54, 8.02, 9.932], [3.679, 9.77, 9.59], [3.14, 0.788, 9.52], [4.957, 4.108, 9.707], [10.534, 0.434, 12.546], [3.003, 5.303, 5.271], [2.064, 6.485, 7.434], [1.626, 1.044, 16.121], [3.803, 4.266, 19.403], [2.212, 3.466, 9.6], [4.472, 5.72, 12.32], [3.913, 1.186, 6.543], [8.034, 6.346, 11.026], [6.557, 3.853, 9.663], [5.63, 10.316, 11.218], [1.79, 6.158, 11.933], [9.46, 9.825, 6.325], [7.537, 4.889, 10.467], [7.665, 1.368, 8.156], [1.809, 9.397, 6.066], [8.021, 7.519, 9.878], [6.841, 5.403, 7.048], [6.835, 9.361, 8.075], [1.252, 0.89, 17.694], [0.598, 3.325, 9.946], [6.793, 7.977, 8.93], [0.389, 10.054, 5.541], [3.007, 0.001, 5.834], [5.506, 1.468, 11.33], [3.948, 2.685, 5.825], [3.472, 4.465, 9.197], [1.074, 7.456, 8.27], [0.328, 6.162, 5.504], [9.141, 1.09, 8.831], [9.542, 6.713, 6.382], [5.507, 1.917, 12.866], [3.537, 4.511, 7.597], [3.998, 1.658, 10.639], [6.691, 2.593, 15.302], [9.574, 6.461, 11.59], [3.166, 1.264, 7.989], [1.465, 8.93, 7.629], [0.187, 2.642, 11.394], [3.658, 8.055, 11.585], [2.218, 7.992, 5.304], [8.485, 2.054, 12.788], [5.732, 3.054, 14.064], [8.254, 5.712, 6.268], [1.655, 0.9, 10.128], [6.946, 0.243, 7.205], [9.496, 1.491, 11.75], [10.375, 9.304, 24.861], [3.372, 2.807, 23.292], [8.621, 5.211, 25.287], [8.624, 1.397, 23.772], [10.37, 2.809, 23.289], [5.123, 1.397, 23.775], [6.858, 2.747, 17.709], [2.106, 3.794, 17.255], [3.372, 8.055, 23.275], [1.624, 10.449, 25.293], [5.021, 9.42, 21.385], [8.627, 10.453, 25.293], [10.374, 5.528, 23.473], [6.874, 9.306, 24.865], [6.872, 10.782, 23.483], [1.625, 6.643, 23.755], [6.971, 1.881, 19.687], [8.594, 1.637, 21.61], [5.12, 10.453, 25.298], [10.389, 9.653, 19.421], [10.379, 8.055, 23.273], [3.374, 4.06, 24.873], [6.873, 4.064, 24.868], [8.621, 2.767, 25.244], [3.267, 3.22, 21.198], [10.372, 4.061, 24.871], [10.375, 10.782, 23.477], [10.037, 4.295, 19.434], [5.149, 0.516, 19.96], [8.619, 5.633, 20.003], [5.125, 2.765, 25.249], [5.187, 4.268, 21.474], [6.843, 8.355, 21.172], [1.624, 1.396, 23.771], [10.408, 3.158, 21.185], [1.653, 7.033, 21.62], [1.623, 8.007, 25.231], [10.473, 8.21, 21.167], [1.624, 5.205, 25.289], [5.227, 5.66, 19.978], [1.541, 10.288, 15.087], [5.083, 6.885, 21.634], [6.874, 5.529, 23.467], [8.626, 8.013, 25.226], [6.869, 2.808, 23.288], [3.375, 5.526, 23.475], [3.347, 8.224, 21.129], [8.624, 6.646, 23.753], [5.124, 1.474, 18.043], [5.125, 5.21, 25.289], [8.703, 6.883, 21.632], [3.373, 9.304, 24.863], [1.608, 1.632, 21.568], [8.594, 10.886, 19.94], [1.619, 2.762, 25.246], [5.099, 1.709, 21.564], [0.575, 7.872, 13.992], [6.934, 4.379, 19.377], [6.875, 8.058, 23.274], [5.206, 3.896, 17.281], [1.597, 4.178, 21.321], [3.966, 7.183, 19.369], [3.107, 1.935, 19.548], [1.67, 9.469, 21.187], [5.127, 8.012, 25.226], [6.901, 6.89, 19.751], [6.893, 3.131, 21.255], [3.373, 10.78, 23.479], [6.773, 9.857, 19.746], [8.673, 9.388, 21.314], [5.124, 6.644, 23.754], [1.58, 0.45, 19.807], [7.953, 9.792, 16.714], [8.651, 3.32, 16.998], [8.866, 2.698, 14.867], [8.686, 0.603, 15.314], [2.104, 5.788, 15.032], [5.802, 8.342, 14.967], [10.599, 2.989, 17.827], [5.843, 6.478, 14.516], [3.928, 8.08, 15.701], [10.097, 7.04, 19.482], [10.426, 8.149, 17.874], [10.86, 6.217, 14.976], [4.37, 3.707, 14.521], [1.737, 8.386, 17.761], [1.841, 1.168, 12.09], [6.552, 4.266, 13.248], [3.46, 9.896, 19.395], [3.718, 2.962, 17.869], [2.386, 3.615, 14.952], [10.076, 4.662, 14.416], [6.019, 9.249, 16.743], [3.107, 1.749, 16.115], [10.334, 1.736, 19.657], [10.283, 6.527, 16.74], [4.995, 9.205, 13.664], [9.807, 9.661, 14.292], [2.284, 2.61, 13.03], [9.938, 9.218, 16.353], [2.824, 10.285, 12.607], [8.065, 0.814, 17.831], [8.584, 4.253, 21.505], [0.231, 4.898, 10.006], [8.397, 8.584, 18.051], [0.571, 2.224, 15.584], [2.719, 8.76, 14.118], [3.856, 8.54, 17.768]]}, "notes_on_the_results": {"known_limit": "Where our DFT code holds a lanthanide's 4f shell in the core, it uses pslibrary's PAW files with an added f projector. That projector was set by agreement with VASP, so a repeat in VASP isn't wholly independent. "}, "run_times": ["melt and quench of 2 cells with the learned potential PET-MAD, 64 runs (180 atoms): 2,581 to 5,042 s each on 4 vCPUs (AMD EPYC, Intel Xeon).", "r²SCAN relaxation in our DFT code, 128 runs (180 atoms): 157 to 736 s each on 16 vCPUs (AMD EPYC, Intel Xeon).", "HSE06 single point in our DFT code, 4 runs (180 atoms): 952 to 1,019 s each on 16 vCPUs (AMD EPYC)."]}